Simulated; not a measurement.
{"formula": "CoFe2O4", "space_group": "Imma", "property": "relaxed structure and ground state", "method": {"name": "r²SCANh", "program": "dft", "in_general": "The crystal is relaxed with density functional theory in a plane-wave PAW code, using r²SCANh, a hybrid of r²SCAN with a tenth of exact exchange, with spin. DFT starts from a learned potential's guess (PET-MAD or PET-OMat) where that lies near the starting structure, and from the starting structure too where the guess goes far. A few collinear magnetic orders are tried wherever a moment survives, and the relaxation keeps the starting symmetry unless such an order lowers it. All this is at 0 K, for perfectly ordered crystals, without zero-point energy, spin–orbit coupling, a Hubbard U or long-range dispersion forces. Here r²SCAN relaxes each crystal first and searches its magnetic orders. r²SCANh then relaxes it again on a coarser k-mesh, and its energy is corrected to the usual mesh by the change that r²SCAN shows between the two. That leaves an error of about 2 meV per atom in an insulator, and up to 20 in a metal. Where both functionals give a crystal no moments and a gap of over 0.15 eV, and r²SCAN shows that the coarser mesh displaces its structure, that is corrected in the same way.", "caveats": ["The hcp Co that was compared keeps the crystal's symmetry. In our tests in HSE06, a state of its d orbitals with lower symmetry lay up to 0.11 eV per atom below that, though still above fcc Co.", "The real crystal is a cubic spinel that is mostly inverse, with Co and Fe mixed on the octahedral sites. This is an ordered model of the wholly inverse one, in Imma, whose a and b axes lie at 45° to the cube's."]}, "notes": ["The hcp Co that was compared keeps the crystal's symmetry. In our tests in HSE06, a state of its d orbitals with lower symmetry lay up to 0.11 eV per atom below that, though still above fcc Co."], "structure": {"cell": {"a": 5.913, "b": 5.873, "c": 8.374}, "sites": [["Co", "4a", 0, 0, 0], ["Fe", "4c", 0.25, 0.25, 0.25], ["Fe", "4e", 0, 0.25, 0.6201], ["O", "8h", 0, 0.0145, 0.2506], ["O", "8i", 0.2431, 0.25, 0.0104]], "relaxed_in": "r²SCANh", "starting_structure": "a guess, made by putting its elements into the structure of NiFe2O4 from the Materials Project", "before_relaxation": {"space_group": "Imma", "cell": {"a": 5.936, "b": 5.939, "c": 8.341}, "sites": [["Co", "4a", 0, 0, 0], ["Fe", "4c", 0.25, 0.25, 0.25], ["Fe", "4e", 0, 0.25, 0.6225], ["O", "8h", 0, 0.0135, 0.2477], ["O", "8i", 0.2404, 0.25, 0.0084]]}}, "values": {"volume_Å3_per_atom": 10.39, "density_g_per_cm3": 5.36, "formation_energy_eV_per_atom": -1.744, "band_gap_eV": 1.3, "least_direct_gap_eV": 1.43, "magnetic_order": "ferrimagnetic", "net_spin_moment_μB_per_formula_unit": 3.0, "largest_atomic_spin_moment_μB": 3.94}, "notes_on_the_results": {"notes": ["Relaxed CoFe₂O₄: space group Imma, 14 atoms in the primitive cell, 10.39 Å³ per atom, 5.36 g/cm³", "Neighbours: Co has 6 O (4 at 2.06 and 2 at 2.10 Å) [CoO₆ octahedron, angles 86 to 94°]. Fe1 has 6 O (2 at 2.01 and 4 at 2.02 Å) [FeO₆ octahedron, angles 86 to 94°]. Fe2 has 4 O (2 at 1.87 and 2 at 1.89 Å) [FeO₄ tetrahedron]. O1 has 3 Fe (1 at 1.89 and 2 at 2.02 Å) and 1 Co at 2.10 Å. O2 has 2 Fe at 1.87 and 2.01 Å and 2 Co at 2.06 Å. The shortest Co–Co distance is 2.94 Å, Co–Fe 2.95 Å and Fe–Fe 2.96 Å.", "Formation energy: −1.744 eV per atom, from ferromagnetic fcc Co (space group Fm-3m; r²SCANh puts this form 136 meV per atom lower than hcp Co), ferromagnetic bcc Fe (space group Im-3m) and O₂ molecules.", "Magnetism: ferrimagnetic, with a net moment of 3.00 μB per formula unit (μ₀M = 0.481 T). Spins are parallel out to 2.96 Å, and opposed in all of the Fe1–Fe2 pairs at 3.43 Å and in all of the Co–Fe2 pairs at 3.45 Å. The moments within atomic spheres, whose radii are about 0.4 of each atom's shortest bond and so grow with it, are Co 2.56, Fe1 3.94, Fe2 −3.70, O1 0.09 μB. r²SCAN searched the magnetic orders from 20 collinear starts, and its best with opposed spins was then relaxed in r²SCANh, as were parallel spins. In r²SCANh it lies 222 meV per Co or Fe atom below them. In r²SCAN itself, the best order with opposed spins lies 284 meV per Co or Fe atom below parallel spins.", "r²SCAN had relaxed the crystal to 10.35 Å³ per atom.", "Band gap (r²SCANh): 1.30 eV, indirect, from the zone-boundary point k = (0, 0, 1) to Γ. Both edges belong to the minority spin. The least direct gap within one spin is 1.43 eV, at the zone-boundary point k = (0, 0, 1). On this structure r²SCAN's gap is 0.08 eV, and its least direct gap within one spin is 0.27 eV. Here k is in the reciprocal axes of the conventional cell."]}, "run_times": {"this_calculation": ["The learned potential PET-OMat, first guess at the structure, which DFT may not use (14 atoms): 10 s on 4 vCPUs (Intel Xeon).", "r²SCAN single point, 18 runs (14 atoms): from 10 s (4×4×4 k-mesh, spin-polarised) to 48 s (5×5×5 k-mesh, spin-polarised, light settings) on 4 vCPUs, summing to 6.3 min.", "r²SCAN single point, 10 runs (spin-polarised): from 9 s to 26 s (both of those: 28 atoms, 64 k-points, light settings) on 16 vCPUs, summing to 3.0 min.", "r²SCAN relaxation, 2 runs (14 atoms, 300 k-points, spin-polarised): 27 s (6 steps) and 42 s (5 steps) on 16 vCPUs (AMD EPYC).", "r²SCAN+U single point, 24 runs: from 7 s (14 atoms, 48 k-points, spin-polarised, light settings) to 30 s (28 atoms, 24 k-points, spin-polarised, light settings) on 4 vCPUs, summing to 5.6 min.", "r²SCAN+U single point, 2 runs (14 atoms, 300 k-points, spin-polarised): 8 to 10 s each on 16 vCPUs (AMD EPYC).", "r²SCAN+U search for the lowest filling of the orbitals, 2 runs (14 atoms, 16 k-points, spin-polarised, light settings): 7 to 71 s each on 4 vCPUs (AMD EPYC).", "r²SCANh single point, 3 runs (14 atoms, spin-polarised): from 29 s (48 k-points) to 73 s (75 k-points) on 16 vCPUs, summing to 2.3 min.", "PBEsol+U single point, 4 runs (14 atoms, 16 k-points, spin-polarised): 5 to 8 s each on 4 vCPUs, summing to 25 s.", "PBEsol+U search for the lowest filling of the orbitals, 2 runs (14 atoms, 16 k-points, spin-polarised, light settings): 28 to 39 s each on 4 vCPUs (AMD EPYC).", "r²SCANh single point, 2 runs (14 atoms, 75 k-points, spin-polarised): 1.7 to 4.2 min each on 16 vCPUs (AMD EPYC).", "r²SCANh relaxation, 2 runs (14 atoms, 75 k-points, spin-polarised, 5 steps): 78 s to 3.6 min each on 16 vCPUs (AMD EPYC).", "r²SCAN single point with band energies, 2 runs (14 atoms, 576 k-points, spin-polarised): 14 s (bands at 23 k-points) and 35 s (bands at 244 k-points) on 16 vCPUs.", "Together these used 5.9 vCPU-hours."]}}